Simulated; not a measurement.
{"film": "amorphous In–Ga–Zn oxide (In:Ga:Zn = 2:1:3)", "defect": "an oxygen vacancy", "method": "Plane-wave PAW DFT in VASP 6.6.1, with the potentials In_d, Ga_d_GW, Zn, O and H, at 450 eV, in a periodic amorphous cell of about 72 metal atoms, made self-consistent at the one k-point (¼, ¼, ¼). Each run begins with a rough one in PBEsol, which in a charged cell gives a BRMIX warning, as it starts from neutral atoms. Every run is a single point at a structure that r²SCAN relaxed in our DFT code, in a cell that a learned potential had quenched. A defect's structure is a minimum from a search about one site. It needn't be the lowest there, nor its charge the stable one. The cell has one defect for about 100 O, and a uniform background cancels any charge. Its O are matched to the perfect film's by the least movement, which also names any vacant site, and a distance from the defect is from the nearest of that site and its H. r²SCAN and LAK are meta-GGAs, and HSE06 is a screened hybrid. A hyperfine coupling, as ESR or ENDOR sees it, is between the cell's one unpaired electron and a nucleus, with the atoms at rest, scalar relativity and no spin–orbit coupling. It has an isotropic (Fermi contact) part and a dipolar one, and its principal values include both. The core's polarisation is included for O, and left out for the metals. The nuclear g-factors are 5.586 for ¹H, −0.758 for ¹⁷O, 1.231 for ¹¹⁵In, 1.344 for ⁶⁹Ga and 0.350 for ⁶⁷Zn, from PySCF's table. An atom's spin is that within its own sphere, so the atoms' spins add up to less than one, and H's small sphere holds only about 37% of a neutral H atom's. The spread is the share of the atoms over which the spin lies, by the participation ratio of their spins' sizes. The pattern's standard deviation is that in field of all the ESR lines together, resolved splittings included, from the couplings of all the cell's In, Ga and H, taken as those isotopes, over all directions, at a g of 2 and in a much greater field. It isn't one line's width, and where one nucleus gives most of it, ESR may see separate lines. In, Ga and Zn count as bonded to O within 2.65, 2.35 and 2.5 Å, and to H within 2.45, 2.2 and 2.25, and H to O within 1.3.", "film's_making": "The film is modelled by 7 cubic, periodic and stoichiometric cells of 162 atoms, with no surface and no hydrogen of their own. A learned potential cooled each from a melt, at 10 K/ps from 1,900 to 700 K, at no pressure. 3 more of this film's cells were dropped for beginning to crystallise. r²SCAN relaxed the cells to zero pressure, though a cube keeps a shear stress of about 1 GPa, and aged them: it put a vacancy (neutral, and +2) or a proton at each O, or a hydride beside each metal atom, relaxed, undid that and relaxed again, and kept any form that was over 0.04 eV lower with no O–O or metal–metal bond. A wider search can still find lower ones. A sputtered or ALD film isn't made so, and its structure may differ.", "known_errors": "Such a form is almost never the stable one, and many sites have none. Of about 2,100, 99% lay over the mean of the two neighbouring charges in HSE06, and a neutral H atom by 1.7 to 3.2 eV. In eight small radicals in r²SCAN, each element's largest principal values were on average within 3% of those of PySCF with all electrons. In another, whose spin lies in a p orbital of O, r²SCAN's isotropic part there was 50% too large, and HSE06's 4%. At a Zn with spin in its d shell, the core's term that is left out can exceed the isotropic coupling. In six defects' cells in r²SCAN, four k-points moved the largest isotropic coupling by at most 3%, though in three the gap closed, so a larger cell, which wasn't tried, might not hold the electron so. LAK's and HSE06's values are at r²SCAN's structure, and would differ at their own. No second code has repeated a film.", "lab_check": "Against the largest principal values at ten nuclei, of interstitial Zn in ZnSe, H in CaF₂, muonium in MgO and the radicals ZnH, GaO and InO, HSE06's median miss was 5%, with eight within 30%, which passes our bars of 15% and three quarters. r²SCAN's was 5%, and LAK's 6%. But the only Ga and In among them, in GaO and InO, were 46 and 68% too small in HSE06, 30 and 44% in r²SCAN, and 10 and 12% in LAK. We found no measured coupling of a vacancy, or in a film.", "series": "Hyperfine couplings: oxygen vacancies in amorphous In–Ga–Zn oxide (In:Ga:Zn = 2:1:3)", "cell": {"name": "cell 6, site 148", "atoms_with_no_defect": "In24 Ga12 Zn36 O90", "side_Å": 12.56, "film's_density_g/cm³": 6.06}, "charge": "+1", "metals_about_the_vacant_site_in_the_perfect_film": "In3Zn", "about_this_form": ["In r²SCAN this form's highest filled level lies over the conduction edge or within 0.6 eV of it, so in a larger cell the band may take its electrons."], "electrons": "one more than O²⁻, OH⁻, H⁻ and H₂ need", "spin's_spread": {"r²SCAN": 0.06, "LAK": 0.057, "HSE06": 0.052}, "atom_with_the_most_spin_in_its_sphere": {"r²SCAN": "Zn 57", "LAK": "Zn 57", "HSE06": "Zn 57"}, "nuclei,_which_are_any_H_and_the_atoms_with_the_most_spin_or_contact_density": [{"nucleus": "⁶⁷Zn of atom 57", "neighbours": "O at 1.89, 1.96 and 1.98 Å; nearest metal In at 2.77 Å", "from_the_defect_Å": 1.91, "in_the_perfect_film": "O at 1.94, 1.94, 1.96 and 1.97 Å; nearest metal In at 2.96 Å", "moved_from_there_Å": 0.26, "spin_in_s,_p_and_d": {"r²SCAN": "0.063 0.062 0.006", "LAK": "0.068 0.068 0.004", "HSE06": "0.067 0.063 0.006"}, "isotropic_coupling_MHz": {"r²SCAN": 286, "LAK": 296, "HSE06": 292}, "principal_values_MHz": {"r²SCAN": [273, 277, 308], "LAK": [282, 286, 320], "HSE06": [279, 283, 315]}}, {"nucleus": "¹¹⁵In of atom 2", "neighbours": "O at 2.05, 2.09, 2.16, 2.32 and 2.39 Å; nearest metal Zn at 2.77 Å", "from_the_defect_Å": 2.05, "in_the_perfect_film": "O at 2.12, 2.13, 2.14, 2.16, 2.16 and 2.38 Å; nearest metal Zn at 3.00 Å", "moved_from_there_Å": 0.15, "spin_in_s,_p_and_d": {"r²SCAN": "0.040 0.063 0.015", "LAK": "0.043 0.072 0.014", "HSE06": "0.052 0.067 0.016"}, "isotropic_coupling_MHz": {"r²SCAN": 1188, "LAK": 1220, "HSE06": 1392}, "principal_values_MHz": {"r²SCAN": [1111, 1119, 1335], "LAK": [1137, 1143, 1381], "HSE06": [1307, 1313, 1555]}}, {"nucleus": "¹⁷O of atom 125", "neighbours_(and_how_many_O_each_metal_has)": "In at 2.05 Å (5 O), In at 2.07 Å (5 O), In at 2.23 Å (6 O)", "from_the_defect_Å": 2.62, "in_the_perfect_film": "Ga at 1.91 Å (4 O), In at 2.16 Å (6 O), In at 2.19 Å (6 O), In at 2.30 Å (6 O)", "moved_from_there_Å": 0.36, "spin_in_s,_p_and_d": {"r²SCAN": "0.003 0.067 0.000", "LAK": "0.003 0.069 0.000", "HSE06": "0.003 0.068 0.000"}, "isotropic_coupling_MHz": {"r²SCAN": -24.0, "HSE06": -23.4}, "principal_values_MHz": {"r²SCAN": [-10.9, -11.2, -49.8], "LAK": [-13.3, -13.7, -50.3], "HSE06": [-9.9, -10.2, -49.9]}}, {"nucleus": "¹⁷O of atom 75", "neighbours_(and_how_many_O_each_metal_has)": "In at 2.13 Å (5 O), In at 2.16 Å (6 O), In at 2.20 Å (4 O), In at 2.32 Å (5 O)", "from_the_defect_Å": 3.13, "in_the_perfect_film": "In at 2.09 Å (6 O), In at 2.11 Å (6 O), In at 2.14 Å (6 O)", "moved_from_there_Å": 0.2, "spin_in_s,_p_and_d": {"r²SCAN": "0.007 0.049 0.000", "LAK": "0.006 0.050 0.000", "HSE06": "0.007 0.048 0.000"}, "isotropic_coupling_MHz": {"r²SCAN": -59.2, "LAK": -60.2, "HSE06": -64.2}, "principal_values_MHz": {"r²SCAN": [-49.6, -49.7, -78.3], "LAK": [-51.0, -51.1, -78.5], "HSE06": [-54.2, -54.4, -84.0]}}, {"nucleus": "¹¹⁵In of atom 18", "neighbours": "O at 2.12, 2.13, 2.13, 2.16 and 2.18 Å; nearest metal Zn at 3.13 Å", "from_the_defect_Å": 4.85, "in_the_perfect_film": "O at 2.11, 2.12, 2.13, 2.21, 2.22 and 2.53 Å; nearest metal Zn at 3.10 Å", "moved_from_there_Å": 0.04, "spin_in_s,_p_and_d": {"r²SCAN": "0.003 0.002 0.001", "LAK": "0.002 0.002 0.001", "HSE06": "0.003 0.002 0.001"}, "isotropic_coupling_MHz": {"r²SCAN": 79.8, "LAK": 63.3, "HSE06": 68.3}, "principal_values_MHz": {"r²SCAN": [77.1, 77.5, 84.7], "LAK": [60.7, 61.1, 68.2], "HSE06": [65.7, 66.0, 73.4]}}, {"nucleus": "¹¹⁵In of atom 16", "neighbours": "O at 2.02, 2.06, 2.08, 2.12 and 2.65 Å; nearest metal Zn at 2.88 Å", "from_the_defect_Å": 4.08, "in_the_perfect_film": "O at 2.03, 2.05, 2.07, 2.13 and 2.57 Å; nearest metal Zn at 2.90 Å", "moved_from_there_Å": 0.11, "spin_in_s,_p_and_d": {"r²SCAN": "0.001 0.001 0.000", "LAK": "0.001 0.000 0.000", "HSE06": "0.001 0.001 0.000"}, "isotropic_coupling_MHz": {"r²SCAN": 44.4, "LAK": 31.2, "HSE06": 36.5}, "principal_values_MHz": {"r²SCAN": [43.1, 43.4, 46.7], "LAK": [29.9, 30.3, 33.4], "HSE06": [35.1, 35.5, 38.9]}}], "ESR_pattern's_standard_deviation_mT": {"whole": {"r²SCAN": 122.9, "LAK": 126.1, "HSE06": 143.6}, "without_the_nucleus_that_adds_most": {"r²SCAN": 11.0, "LAK": 8.9, "HSE06": 9.4}}, "run_times": ["r²SCAN single point with spin, and hyperfine couplings, in VASP (161 atoms): 1,544 s on 16 vCPUs (Intel Xeon).", "LAK single point with spin, and hyperfine couplings, in VASP (161 atoms): 1,454 s on 16 vCPUs (Intel Xeon).", "HSE06 single point with spin, and hyperfine couplings, in VASP (161 atoms): 4,397 s on 32 vCPUs (AMD EPYC)."]}